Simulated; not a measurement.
{"formula": "Sc2RuCu", "space_group": "P4/mmm", "property": "optical response and colour of a metal", "method": {"name": "r²SCAN", "program": "dft", "known_error": "In our tests on 21 metals, its reflectance near 633 nm missed the measured one by 4 percentage points in the median, but by 19 to 28 in copper, TiN and AuAl₂, and in an earlier test by 38 in VN."}, "notes": ["The spectrum is that of independent particles, without local fields or spin–orbit coupling. The free electrons' damping isn't calculated, but taken as 0.1 eV. The transitions between bands are smeared by 0.1 eV, and their lifetimes, which would smooth peaks and dips, are left out.", "A reflectance is a flat surface's at normal incidence, and the colour is that of its mirror reflection in daylight. They and ε are means over polarisations. The film is free-standing and has that mean ε, and the sunlight is AM1.5G. The sphere is far smaller than the wavelength, and a value for a range is a mean over photon energy.", "r²SCAN puts the filled d bands of Cu too high, so any transitions from them begin too low, in a true metal by some tenths of an eV.", "The lowest plasmon is taken as the first energy at which ε₁ rises through zero with an ε₂ under 2, or under 5 if that zero is sharp. The strongest peak of energy loss can lie far higher. Over 8 eV ε₁ often grazes zero, so the plasmon can be many eV wide, and another zero could have counted. Its energy hasn't been tested against measurement."], "caution": "The crystal's structure or ground state is in some doubt; see the notes after the results.", "structure": {"cell": {"a": 3.227, "c": 6.42}, "sites": [["Sc", "2g", 0, 0, 0.2395], ["Ru", "1c", 0.5, 0.5, 0], ["Cu", "1d", 0.5, 0.5, 0.5]], "relaxed_in": "r²SCAN", "starting_structure": "a calculated one from the Open Quantum Materials Database"}, "values": {"unscreened_plasma_energy_of_free_electrons_eV": 5.25, "least_unscreened_plasma_energy_over_polarisations_eV": 4.7, "polarisation_of_plasmon_and_onset": "along c", "lowest_plasmon_eV": 12.68, "interband_onset_eV": null, "reflectance_percent": {"450 nm": 45, "550 nm": 48, "633 nm": 53, "650 nm": 53}, "permittivity_at_633_nm": {"ε1": -0.29, "ε2": 16}, "interband_ε2": {"0.5 eV": 39, "0.75 eV": 27, "1 eV": 15, "1.25 eV": 17, "1.5 eV": 18, "2 eV": 16, "3 eV": 10, "5 eV": 8.7}, "plasmonic_quality_−ε1/ε2_at_633_nm": 0.02, "colour_CIELAB": {"L*": 75, "a*": 1, "b*": 5, "C*": 5}, "sunlight_absorbed_by_an_opaque_piece_percent": 43, "daylight_through_a_10_nm_film_percent": 29, "width_of_hyperbolic_range_eV": 0.0, "absorption_of_a_small_sphere_in_water_um2_per_um3": {"400 to 700 nm": 18, "700 to 1350 nm": 6.2}, "mean_interband_ε2_from_800_to_2500_nm": 21}, "ground_state": {"method": "r²SCAN", "program": "dft", "energy_above_hull_meV_per_atom": 0, "magnetic_order": "none"}, "notes_on_the_results": {"notes": ["The free electrons' plasma energy is 5.25 eV (4.7 across c and 6.2 along c). The plasmon is given for light polarised along c, where the crystal conducts best. That polarisation's ε₁ first rises through zero at 2.43 eV, but with an ε₂ of 7.4 that is too damped to count as a plasmon. The lowest zero that is sharp, or has little loss, is the plasmon at 12.68 eV.", "Up to 8 eV, the mean ε₂ of the transitions between bands has local peaks of 18 at 1.4 eV and 20 at 4.2 eV. For light polarised along c, the ε₂ of the transitions between bands is already over 1 at 0.3 eV, the lowest energy that is looked at, so no onset is given. A clear window, in which it stays under 1 just above the plasmon, is looked for only where the plasmon lies under 5 eV.", "At 633 nm, by axis, ε is 1.9 + 20i across c and −4.6 + 10i along c. Depending on the polarisation, it reflects 52% across c and 54% along c, a contrast of 2 points.", "The absorption of a small sphere of it in water has no strong, clear peak between 0.5 and 5 eV, but rises to 61 μm² per μm³ by 5 eV. The sphere's plasmon needs ε₁ near −3.5 and a small ε₂.", "From 1.03 eV to 2.42 eV, ε₁ is negative for one polarisation and positive for another, and that is the widest of several such stretches. But to count as hyperbolic it has to be larger in size than ε₂ in both, and no such range is 0.05 eV wide. Within that stretch it comes nearest at 1.20 eV, where ε is 9.0 + 22i across c and −30 + 9.1i along c.", "The remaining notes are on the crystal's structure and ground state.", "Learned potentials relaxed some other structures of this formula and put them higher, and DFT didn't calculate them, so one may still be lower."]}, "run_times": {"this_property": ["r²SCAN single point with independent-particle optics (4 atoms, 968 k-points, 36 empty bands, k·p interpolation between the k-points): 4.7 min on 4 vCPUs (AMD EPYC)."]}}